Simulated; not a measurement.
{"formula": "K2S3", "space_group": "Cmc2_1", "property": "surface energy and band edges", "of": {"face": "(2 2 1)", "terminations": ["K, with S at 0.61 Å and S at 0.98 Å beneath it as cut", "K, with S at 0.13 Å, K at 0.37 Å, S at 0.50 Å, S at 0.70 Å and S at 1.56 Å beneath it as cut"]}, "method": {"name": "r²SCAN+rVV10 on a slab", "program": "dft"}, "notes": ["The cut isn't flat, but goes round some atoms.", "The cut breaks 18.6 K–S (3.17 to 3.92 Å) bonds per nm², for the two new faces together.", "The slab's two sides differ, so its energy and stress are their means, and any pair of numbers is in the order of the terminations.", "The slab is bare and stoichiometric. A learned potential (PET-OMat) chose its cut.", "The remaining notes are on the crystal's structure and ground state.", "The gap in r²SCAN+rVV10 is typically 20 to 30% too narrow, by our tests."], "caution": "Some of these results are doubtful; see the notes after them.", "structure": {"cell": {"a": 7.263, "b": 9.904, "c": 7.325}, "sites": [["K", "4a", 0, 0.077, 0], ["K", "4a", 0, 0.395, 0.2266], ["S", "4a", 0, 0.2956, 0.6811], ["S", "8b", 0.2298, 0.341, 0.8424]], "relaxed_in": "r²SCAN+rVV10", "starting_structure": "a measured one from the Crystallography Open Database", "slab": {"atoms": 60, "thickness_A": 16.3, "surface_cell": {"a": 6.14, "b": 15.89, "gamma": 83.3}}}, "values": {"mean_surface_energy_J_per_m2": null, "ionisation_energy_eV": null, "electron_affinity_eV": null}, "ground_state": {"method": "r²SCAN+rVV10", "program": "dft", "energy_above_hull_meV_per_atom": 0, "magnetic_order": "none"}, "notes_on_the_results": {"notes": ["As cut, the slab has an electric field inside, from a polar cut or from charge that passes between its sides, and it wasn't relaxed. Another termination of this face needn't have one. Such a field tilts a slab's levels, and makes its energy depend on its thickness. So its figures are unreliable, and none is given as a value.", "The remaining notes are on the crystal's structure and ground state.", "Learned potentials relaxed some other structures of this formula and put them higher, and DFT didn't calculate them, so one may still be lower."], "on_the_method": {"known_error": "None applies, since it gives no value."}}, "run_times": {"this_property": ["The learned potential PET-OMat, first guess at the structure, which DFT may not use (10 atoms): 9 s on 4 vCPUs (AMD EPYC).", "The learned potential PET-OMat, screening and relaxations of candidate slabs, 5 runs (at most 128 atoms): from 48 s (1 face) to 5.2 min (13 faces) on 16 vCPUs (AMD EPYC), summing to 11 min.", "r²SCAN+rVV10 single point, 12 runs: from 9 s (40 atoms, 12 k-points, cell with vacuum) to 4.3 min (60 atoms, 36 k-points, cell with vacuum) on 16 vCPUs, summing to 13 min.", "r²SCAN+rVV10 single point, 10 runs: from 15 s (10 atoms, 72 k-points) to 59 s (30 atoms, 9 k-points, cell with vacuum) on 4 vCPUs (Intel Xeon), summing to 5.1 min.", "r²SCAN+rVV10 relaxation in a fixed cell, 6 runs (9 k-points, cell with vacuum): from 11 s (30 atoms, 6 steps) to 41 s (30 atoms, 5 steps) on 16 vCPUs, summing to 2.5 min.", "r²SCAN+rVV10 single point with band energies, 3 runs (bands at 16 k-points, cell with vacuum): from 63 s (50 atoms, 9 k-points) to 82 s (40 atoms, 12 k-points) on 16 vCPUs (Intel Xeon), summing to 3.7 min.", "r²SCAN+rVV10 single point with band energies, 2 runs (10 atoms, bands at 1 k-point): 10 s (48 k-points) and 15 s (32 k-points) on 4 vCPUs (Intel Xeon).", "HSE06 single point with band energies (10 atoms, 48 k-points, bands at 2 k-points): 23 s on 16 vCPUs (Intel Xeon).", "HSE06 single point, 3 runs (30 atoms, 4 k-points, cell with vacuum): 16 to 31 s each on 16 vCPUs, summing to 78 s.", "Together these used 9.0 vCPU-hours.", "These runs were for 7 cuts of its faces together."]}}